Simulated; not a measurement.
{"formula": "HfSnO4", "space_group": "I4_1md", "property": "electronic permittivity and Born charges", "method": {"name": "HSE06 perturbation theory, with the ions held, on the structure from r²SCAN", "program": "dft", "known_error": "In our tests of HSE06 on 19 crystals without moments, the electronic permittivity was typically 2% from the measured one, and at worst 35% too low."}, "notes": ["The indices and the reflectance, at normal incidence, hold well below the gap and above the vibrations, and the polarisability is by Clausius and Mossotti's relation. A single permittivity is a mean over directions, and the single index and the reflectance follow from the mean electronic permittivity. The principal indices are listed lowest first, and the birefringence is their spread.", "Tensors have x along a and y in the plane of a and b, and a Born tensor is that of the atom at its site's listed position, with a row for each direction of the field. An element's sites are numbered in the structure's order.", "The structure's stability wasn't tested in HSE06.", "The values leave out spin–orbit coupling.", "The remaining notes are on the crystal's structure and ground state.", "The gap in r²SCAN is typically 20 to 30% too narrow, by our tests."], "caution": "The crystal's structure or ground state is in some doubt; see the notes after the results.", "structure": {"cell": {"a": 6.788, "c": 6.439}, "sites": [["Hf", "4a", 0, 0, 0], ["Sn", "4a", 0, 0, 0.4966], ["O", "8b", 0, 0.1952, 0.7461], ["O", "8b", 0, 0.1949, 0.25]], "relaxed_in": "r²SCAN", "starting_structure": "a calculated one from the Alexandria database"}, "values": {"electronic_permittivity": 4.0, "refractive_index": 2.0, "principal_refractive_indices": [1.963, 1.963, 2.068], "birefringence": 0.105, "reflectance_below_the_gap": 0.111, "electronic_polarisability_Å3_per_formula_unit": 8.85, "electronic_permittivity_tensor": [[3.85, 0, 0], [0, 3.85, 0], [0, 0, 4.28]], "born_charges_e": [{"site": "Hf", "mean": 5.41, "tensor": [[5.69, 0, 0], [0, 4.64, 0], [0, 0, 5.9]]}, {"site": "Sn", "mean": 4.43, "tensor": [[4.68, 0, 0], [0, 3.87, 0], [0, 0, 4.74]]}, {"site": "O1", "mean": -2.35, "tensor": [[-1.39, 0, 0], [0, -3.01, 0.22], [0, 0.29, -2.65]]}, {"site": "O2", "mean": -2.57, "tensor": [[-1.35, 0, 0], [0, -3.7, -0.24], [0, -0.3, -2.67]]}]}, "ground_state": {"method": "r²SCAN", "program": "dft", "energy_above_hull_meV_per_atom": 50, "magnetic_order": "none"}, "notes_on_the_results": {"notes": ["The remaining notes are on the crystal's structure and ground state.", "Learned potentials relaxed some other structures of this formula and put them higher, and DFT didn't calculate them, so one may still be lower."]}, "run_times": {"this_property": ["HSE06 single point (12 atoms, 3×3×3 k-mesh): 15 s on 16 vCPUs (Intel Xeon).", "HSE06 DFPT permittivity and Born charges with their ground state (12 atoms, 3×3×3 k-mesh, further k-points of its own for the field's response): 55 s on 16 vCPUs (Intel Xeon).", "Together these used 19 vCPU-minutes."]}}